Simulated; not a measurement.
{"series": "Ions by the loss of SiMe3 from B(SiMe3)X2, in the gas", "what_changes": "the ligand X", "about": "These values are gathered from the members' own records, and the series may have further members that aren't given here. A pair of members is compared in the methods that have both. The methods disagree on it if two put it in opposite orders, each by more than any stated margin, and it's otherwise too close to tell if one is within that margin. Signs are counted likewise. A percentage is null where the mean size is within the margin. Agreement between methods doesn't show that they're right.", "quantities": [{"quantity": "the threshold at 0 K of dissociative attachment, with the electron on what is lost, in eV", "methods_and_checks": ["A threshold is the least energy that an electron has to bring for the parts at rest, with no barrier or resonance calculated, and a negative one means that the step gives out energy. Single points in PySCF, in a triple-zeta basis with diffuse functions (quadruple zeta for CCSD(T)), on ωB97X-D3(BJ) structures, with a shared spin–orbit shift and, unless the value is vertical, zero-point energy. A member may never have been made. Each ion has the lowest form that any start reached. Other isomers weren't searched for, and may lie lower. Thresholds of attachment aren't checked against measurements."], "members": [{"member": "e⁻ + BH2(SiMe3) → BH2 + SiMe3⁻ (X = H)", "ωB97M-V": 2.87, "PBE0-D3(BJ)": 2.87, "r²SCAN-D4": 2.75, "B2GP-PLYP-D3(BJ)": 2.85, "CCSD(T)": 2.8}, {"member": "e⁻ + BMe2(SiMe3) → BMe2 + SiMe3⁻ (X = Me)", "ωB97M-V": 2.79, "PBE0-D3(BJ)": 2.76, "r²SCAN-D4": 2.63, "B2GP-PLYP-D3(BJ)": 2.79, "CCSD(T)": 2.74}, {"member": "e⁻ + B(SiMe3)Cl2 → BCl2 + SiMe3⁻ (X = Cl)", "ωB97M-V": 3.03, "PBE0-D3(BJ)": 2.98, "r²SCAN-D4": 2.83, "B2GP-PLYP-D3(BJ)": 3.03, "CCSD(T)": 2.95}], "agreement": {"margin": 0.05, "all methods": {"on_each_member's_sign": {"agree": 3, "disagree": 0}, "on_each_pair's_order": {"agree": 3, "disagree": 0}}, "PBE0-D3(BJ) against ωB97M-V": {"on_each_member's_sign": {"agree": 3, "disagree": 0}, "on_each_pair's_order": {"agree": 3, "disagree": 0}, "mean_difference": -0.0267, "mean_absolute_difference_as_percent_of_the_mean_size": 0.9, "mean_absolute_difference_in_changes_between_members_as_percent_of_their_mean_size": 20.8}, "r²SCAN-D4 against ωB97M-V": {"on_each_member's_sign": {"agree": 3, "disagree": 0}, "on_each_pair's_order": {"agree": 3, "disagree": 0}, "mean_difference": -0.16, "mean_absolute_difference_as_percent_of_the_mean_size": 5.5, "mean_absolute_difference_in_changes_between_members_as_percent_of_their_mean_size": 33.3}, "B2GP-PLYP-D3(BJ) against ωB97M-V": {"on_each_member's_sign": {"agree": 3, "disagree": 0}, "on_each_pair's_order": {"agree": 3, "disagree": 0}, "mean_difference": -0.00667, "mean_absolute_difference_as_percent_of_the_mean_size": 0.2, "mean_absolute_difference_in_changes_between_members_as_percent_of_their_mean_size": 8.3}, "CCSD(T) against ωB97M-V": {"on_each_member's_sign": {"agree": 3, "disagree": 0}, "on_each_pair's_order": {"agree": 3, "disagree": 0}, "mean_difference": -0.0667, "mean_absolute_difference_as_percent_of_the_mean_size": 2.3, "mean_absolute_difference_in_changes_between_members_as_percent_of_their_mean_size": 12.5}}}, {"quantity": "the threshold at 0 K of dissociative ionisation, in eV", "methods_and_checks": ["A threshold is the least energy that an electron has to bring for the parts at rest, with no barrier or resonance calculated, and a negative one means that the step gives out energy. Single points in PySCF, in a triple-zeta basis with diffuse functions (quadruple zeta for CCSD(T)), on ωB97X-D3(BJ) structures, with a shared spin–orbit shift and, unless the value is vertical, zero-point energy. A member may never have been made. Each ion has the lowest form that any start reached. Other isomers weren't searched for, and may lie lower. The check that follows covers only the members that are marked as within it. On 16 measured thresholds of dissociative ionisation (of halomethanes, three hydrides and three carbonyls), ωB97M-V is off by a mean of 0.25 eV (2.1%), which passes the limit of 3% that was set beforehand, as do its trends."], "members": [{"member": "e⁻ + BH2(SiMe3) → BH2⁺ + SiMe3 + 2 e⁻ (X = H)", "ωB97M-V": 11.95, "PBE0-D3(BJ)": 12.01, "r²SCAN-D4": 11.98, "B2GP-PLYP-D3(BJ)": 11.83, "CCSD(T)": 11.93}, {"member": "e⁻ + BMe2(SiMe3) → BMe2⁺ + SiMe3 + 2 e⁻ (X = Me)", "ωB97M-V": 9.58, "PBE0-D3(BJ)": 9.55, "r²SCAN-D4": 9.42, "B2GP-PLYP-D3(BJ)": 9.56, "CCSD(T)": 9.73}, {"member": "e⁻ + B(SiMe3)Cl2 → BCl2⁺ + SiMe3 + 2 e⁻ (X = Cl)", "ωB97M-V": 11.15, "PBE0-D3(BJ)": 11.14, "r²SCAN-D4": 10.99, "B2GP-PLYP-D3(BJ)": 11.1, "CCSD(T)": 11.21}], "agreement": {"margin": 0.05, "all methods": {"on_each_member's_sign": {"agree": 3, "disagree": 0}, "on_each_pair's_order": {"agree": 3, "disagree": 0}}, "PBE0-D3(BJ) against ωB97M-V": {"on_each_member's_sign": {"agree": 3, "disagree": 0}, "on_each_pair's_order": {"agree": 3, "disagree": 0}, "mean_difference": 0.00667, "mean_absolute_difference_as_percent_of_the_mean_size": 0.3, "mean_absolute_difference_in_changes_between_members_as_percent_of_their_mean_size": 3.8}, "r²SCAN-D4 against ωB97M-V": {"on_each_member's_sign": {"agree": 3, "disagree": 0}, "on_each_pair's_order": {"agree": 3, "disagree": 0}, "mean_difference": -0.0967, "mean_absolute_difference_as_percent_of_the_mean_size": 1.1, "mean_absolute_difference_in_changes_between_members_as_percent_of_their_mean_size": 8.0}, "B2GP-PLYP-D3(BJ) against ωB97M-V": {"on_each_member's_sign": {"agree": 3, "disagree": 0}, "on_each_pair's_order": {"agree": 3, "disagree": 0}, "mean_difference": -0.0633, "mean_absolute_difference_as_percent_of_the_mean_size": 0.6, "mean_absolute_difference_in_changes_between_members_as_percent_of_their_mean_size": 4.2}, "CCSD(T) against ωB97M-V": {"on_each_member's_sign": {"agree": 3, "disagree": 0}, "on_each_pair's_order": {"agree": 3, "disagree": 0}, "mean_difference": 0.0633, "mean_absolute_difference_as_percent_of_the_mean_size": 0.7, "mean_absolute_difference_in_changes_between_members_as_percent_of_their_mean_size": 7.2}}}, {"quantity": "the threshold at 0 K of dissociative attachment, with the electron on what remains, in eV", "methods_and_checks": ["A threshold is the least energy that an electron has to bring for the parts at rest, with no barrier or resonance calculated, and a negative one means that the step gives out energy. Single points in PySCF, in a triple-zeta basis with diffuse functions (quadruple zeta for CCSD(T)), on ωB97X-D3(BJ) structures, with a shared spin–orbit shift and, unless the value is vertical, zero-point energy. A member may never have been made. Each ion has the lowest form that any start reached. Other isomers weren't searched for, and may lie lower. Thresholds of attachment aren't checked against measurements."], "members": [{"member": "e⁻ + BH2(SiMe3) → BH2⁻ + SiMe3 (X = H)", "note": "The singlet of BH2⁻ lies too close to its triplet to be sure of its spin.", "ωB97M-V": 3.53, "PBE0-D3(BJ)": 3.18, "r²SCAN-D4": 2.95, "B2GP-PLYP-D3(BJ)": 3.47, "CCSD(T)": 3.46}, {"member": "e⁻ + BMe2(SiMe3) → BMe2⁻ + SiMe3 (X = Me)", "ωB97M-V": 3.66, "PBE0-D3(BJ)": 3.59, "r²SCAN-D4": 3.46, "B2GP-PLYP-D3(BJ)": 3.6, "CCSD(T)": 3.5}, {"member": "e⁻ + B(SiMe3)Cl2 → BCl2⁻ + SiMe3 (X = Cl)", "ωB97M-V": 2.52, "PBE0-D3(BJ)": 2.53, "r²SCAN-D4": 2.42, "B2GP-PLYP-D3(BJ)": 2.58, "CCSD(T)": 2.43}], "agreement": {"margin": 0.05, "all methods": {"on_each_member's_sign": {"agree": 3, "disagree": 0}, "on_each_pair's_order": {"agree": 2, "disagree": 0, "too_close_to_tell": 1}}, "PBE0-D3(BJ) against ωB97M-V": {"on_each_member's_sign": {"agree": 3, "disagree": 0}, "on_each_pair's_order": {"agree": 3, "disagree": 0}, "mean_difference": -0.137, "mean_absolute_difference_as_percent_of_the_mean_size": 4.4, "mean_absolute_difference_in_changes_between_members_as_percent_of_their_mean_size": 31.6}, "r²SCAN-D4 against ωB97M-V": {"on_each_member's_sign": {"agree": 3, "disagree": 0}, "on_each_pair's_order": {"agree": 3, "disagree": 0}, "mean_difference": -0.293, "mean_absolute_difference_as_percent_of_the_mean_size": 9.1, "mean_absolute_difference_in_changes_between_members_as_percent_of_their_mean_size": 42.1}, "B2GP-PLYP-D3(BJ) against ωB97M-V": {"on_each_member's_sign": {"agree": 3, "disagree": 0}, "on_each_pair's_order": {"agree": 3, "disagree": 0}, "mean_difference": -0.02, "mean_absolute_difference_as_percent_of_the_mean_size": 1.9, "mean_absolute_difference_in_changes_between_members_as_percent_of_their_mean_size": 10.5}, "CCSD(T) against ωB97M-V": {"on_each_member's_sign": {"agree": 3, "disagree": 0}, "on_each_pair's_order": {"agree": 2, "disagree": 0, "too_close_to_tell": 1}, "mean_difference": -0.107, "mean_absolute_difference_as_percent_of_the_mean_size": 3.3, "mean_absolute_difference_in_changes_between_members_as_percent_of_their_mean_size": 7.9}}}]}